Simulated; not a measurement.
{"property": "core-level binding energies and their shifts (XPS)", "surface": "Si(100)-(2×1), with one F on each dimer atom", "species": "SiH3(NMe2) ((dimethylamino)silane), after a reaction on the surface. It is split into C2H8FNSi (with F from the slab, with no bond to the surface) and H (bonded to the surface's Si). Within the adsorbate 1 Si–H bond opened. Within the slab 1 Si–F bond opened.", "structure_from": "r²SCAN+rVV10 in our DFT code relaxed it, after a search with a learned potential. That search was for the whole adsorbate and met this product on the way, so other products may lie lower, and the barrier to it wasn't calculated. In that functional it lies at -1.20 eV from the clean slab and the free adsorbate.", "series": ["Core levels of the products of the adsorption of the dimethylaminosilanes on Si(100)-(2×1), with one F on each dimer atom, changing the number of amino groups", "Core levels of the products of the adsorption of the monoaminosilanes on Si(100)-(2×1), with one F on each dimer atom, changing the amino group", "Core levels of the products of the adsorption of SiH3(NMe2) on Si(100), changing how the surface is ended"], "slab": "The slab was cut from the bulk crystal, with 7 atomic layers and an H-capped back. The lowest 2 layers and their H are held. Here its cell has 57 Si, 25 H, 8 F, 2 C and N in all, on 1.18 nm², which makes 0.85 of the added species per nm².", "definition": "A binding energy is the energy that takes one electron out of that atom's core shell, with the other electrons relaxed and the nuclei held, as in the main line of an X-ray photoelectron spectrum (XPS). It counts from the clean face's vacuum level, with the substrate's own lines held where they are on the clean face, as spectra are aligned in practice. A measured spectrum counts from the sample's Fermi level, and so lies several eV lower, so it's the distances between the lines here, the substrate's included, that compare with one. A shift is this line less the other, so that a positive one is a higher binding energy. Its initial-state part is the change in the depth of the shell's Kohn–Sham level without a hole, and its final-state part is the rest, which is negative where the hole is better screened. Satellites, multiplets and vibrations are left out.", "method": "Plane-wave PAW DFT in VASP 6.6.1, in r²SCAN, HSE06 and PBEsol, all on that one structure, with a cutoff of 450 eV, real-space projectors, Gaussian smearing of 0.05 eV, a shifted 2×2 mesh, and the Coulomb kernel cut off across the vacuum. The PAW files are Si_GW, H, F, C and N_GW. Each energy is the difference of two self-consistent total energies, with and without the hole (ΔSCF). The hole is spherical and has no spin, and the rest of the core is frozen. The runs have no spin. The electron leaves the slab. Our own classical correction turns the thin slab, with a hole in every cell, into a thick solid with one hole. It treats the hole as a charge in a layered dielectric (after Komsa and Pasquarello, Phys. Rev. Lett. 110, 095505, 2013), whose permittivity is the slab's own answer to a field in r²SCAN. With a hole the bands' fillings are held, with few or no empty bands, so VASP's warnings of too few bands and of their order are expected. The energy is minimised until a step gains under 3 meV, or for at most 16 steps (twice, if those still gain over 30), in PBEsol from the ground state's orbitals, and then in each other functional from the last one's. That aims at the state which grows out of the ground state, though where the hole pulls an empty level down, electrons can drift into it. HSE06 took one point of that mesh, plus r²SCAN's change from there to the whole mesh. Charges are Bader's, from critic2, and count the hole's own. They're only a rough guide to a shift, since a hole makes its atom's basin swell, and the border between two atoms of one element moves easily. So a species' gain of Bader electrons overstates what the hole draws from the slab, most of all where its atom is bonded to the surface. A bond here is a distance within about 0.4 Å of the sum of two covalent radii. For H that is 0.3 Å, so a line's fragment may be named without an H that bridges to the surface.", "scale": "The calculation gives only differences, so each functional is made to match one measured line of each element, which no shift depends on: Si 2p3/2 at 107.1 eV in SiH4 gas (our estimate from the 107.3 eV that Ozaki et al., 2016 give for Si 2p, which we take for the doublet's centre); N 1s at 405.52 eV in NH3 gas (as given by Jana and Herbert, 2023); C 1s at 290.84 eV in CH4 gas (as given by Wang and Chong, 2025); F 1s at 694.31 eV in HF gas (as given by Beach, 1985).", "known_errors": "Our lab check was on bare and ended faces of Si, Ge, diamond and SiC, small organic molecules on Si and Ge, and bare III–V faces. r²SCAN missed 31 measured shifts between two lines of one element in one sample by 0.12 eV on average, or 25% of their mean size (HSE06 by 0.12 eV and PBEsol by 0.14 eV), and by 0.6 at most, and had the right sign in 24 of the 25 of 0.2 eV or more. It missed 6 distances between lines of unlike elements by 0.17 eV on average, or 0.06% (HSE06 by 0.16 eV and PBEsol by 0.24 eV), and by 0.3 at most. In a change of those from one species or surface to another it missed by 0.23 eV, or 25% of the changes' mean size. That met our own marks. It had no case like this one, with such a species on this sort of substrate, so these values' errors may be larger. On the molecules by which we chose the PAW files, r²SCAN's shifts differed on average from those of all-electron PySCF, whose whole core relaxes, by 0.18 eV for Si (7%; 6 molecules; 0.11 eV in the final-state part alone), 0.04 eV for N (1%; 8 molecules; 0.02 eV in the final-state part alone), 0.05 eV for C (1%; 10 molecules; 0.03 eV in the final-state part alone) and 0.03 eV for F (3%; 8 molecules; 0.01 eV in the final-state part alone). In tests on a few insulators and semiconductors, a line moved by 0.03 eV on average and 0.16 at most with the holes twice as far apart, at the same coverage (21 holes, in PBEsol); by 0.03 eV on average and 0.10 at most with a thicker slab (9 holes, in PBEsol); by 0.01 eV on average and 0.08 at most with a finer k-mesh (15 holes, in PBEsol); by 0.03 eV on average and 0.13 at most with a cutoff of 600 eV and exact projectors (9 holes, in r²SCAN). No shift of a surface species from a free molecule was checked against measurements, and such a one also has the error of the face's vacuum level. The lines are for this coverage, and include the field of the species in the other cells. In three PBEsol tests outside metals, a quarter of the coverage moved a line by 0.14 to 0.37 eV, or 14 to 27% of the species' change to the vacuum level. A line also depends on its structure: bonds 0.02 Å shorter moved one molecule's Hf 4f by 0.22 eV.", "substrate": {"about": "Its own lines are of a hole on one atom near the clean slab's middle, which is only 6 Å under its outermost atoms, moved by their initial-state shifts to the mean of that element's atoms there.", "binding_energy_eV": {"Si 2p3/2": {"r²SCAN": 105.54, "HSE06": 105.72, "PBEsol": 105.63}}, "standard_deviation_of_those_atoms'_levels_in_r²SCAN_eV": {"Si": 0.11}, "electronic_permittivity_in_the_slab's_middle_in_r²SCAN": 11.3, "change_of_the_vacuum_level_from_the_clean_face's_in_r²SCAN_eV": -0.81}, "lines": [{"line": "Si 2p3/2", "atom": "Si1", "which_is": "Si in C2H8NSi, bonded to 2 H and N, and to F of the surface", "atoms_like_it_with_itself": 1, "bond_lengths_ang": {"H": [1.47, 1.47], "N": [1.69], "surface F": [1.63]}, "height_over_the_clean_face's_outermost_heavy_atom_ang": 1.4, "binding_energy_eV": {"r²SCAN": 107.34, "HSE06": 107.42, "PBEsol": 107.19}, "shifts": [{"from": "the substrate's own line", "eV": {"r²SCAN": 1.8, "HSE06": 1.7, "PBEsol": 1.55}, "initial-state_part_in_r²SCAN_eV": -0.49, "final-state_part_in_r²SCAN_eV": 2.29}, {"from": "free SiH3(NMe2)'s Si bonded to 3 H and N", "eV": {"r²SCAN": 0.63, "HSE06": 0.7, "PBEsol": 0.51}, "initial-state_part_in_r²SCAN_eV": 1.69, "final-state_part_in_r²SCAN_eV": -1.06}], "in_r²SCAN": {"bader_charge_without_and_with_the_hole_e": [2.9, 2.51], "species'_gain_of_bader_electrons_with_the_hole": 0.18, "correction_for_the_hole's_images_already_included_eV": 3.17}}, {"line": "N 1s", "atom": "N2", "which_is": "N in C2H8NSi, bonded to 2 C and Si", "atoms_like_it_with_itself": 1, "bond_lengths_ang": {"C": [1.45, 1.45], "Si": [1.69]}, "height_over_the_clean_face's_outermost_heavy_atom_ang": 2.1, "binding_energy_eV": {"r²SCAN": 404.36, "HSE06": 404.42, "PBEsol": 404.49}, "shifts": [{"from": "free SiH3(NMe2)'s N bonded to 2 C and Si", "eV": {"r²SCAN": 0.02, "HSE06": 0.05, "PBEsol": -0.02}, "initial-state_part_in_r²SCAN_eV": 1.23, "final-state_part_in_r²SCAN_eV": -1.21}], "in_r²SCAN": {"bader_charge_without_and_with_the_hole_e": [-1.58, -1.34], "species'_gain_of_bader_electrons_with_the_hole": 0.09, "correction_for_the_hole's_images_already_included_eV": 3.25}}, {"line": "C 1s", "atom": "C3", "which_is": "C in C2H8NSi, bonded to 3 H and N", "atoms_like_it_with_itself": 2, "bond_lengths_ang": {"H": [1.09, 1.1, 1.1], "N": [1.45]}, "height_over_the_clean_face's_outermost_heavy_atom_ang": 2.4, "binding_energy_eV": {"r²SCAN": 291.41, "HSE06": 291.45, "PBEsol": 291.34}, "shifts": [{"from": "free SiH3(NMe2)'s C bonded to 3 H and N", "eV": {"r²SCAN": -0.14, "HSE06": -0.11, "PBEsol": -0.19}, "initial-state_part_in_r²SCAN_eV": 0.97, "final-state_part_in_r²SCAN_eV": -1.11}], "in_r²SCAN": {"bader_charge_without_and_with_the_hole_e": [0.33, -0.73], "species'_gain_of_bader_electrons_with_the_hole": 0.06, "correction_for_the_hole's_images_already_included_eV": 3.32}}, {"line": "F 1s", "atom": "F4", "which_is": "surface F bonded to Si of the species", "atoms_like_it_with_itself": 1, "bond_lengths_ang": {"species Si": [1.63]}, "height_over_the_clean_face's_outermost_heavy_atom_ang": -0.2, "binding_energy_eV": {"r²SCAN": 691.61, "HSE06": 691.55, "PBEsol": 691.46}, "in_r²SCAN": {"bader_charge_without_and_with_the_hole_e": [-0.88, -0.07], "correction_for_the_hole's_images_already_included_eV": 2.91}}, {"line": "Si 2p3/2", "atom": "Si5", "which_is": "surface Si bonded to H and 3 Si", "atoms_like_it_with_itself": 1, "bond_lengths_ang": {"H": [1.49], "Si": [2.35, 2.35, 2.41]}, "height_over_the_clean_face's_outermost_heavy_atom_ang": -1.5, "binding_energy_eV": {"r²SCAN": 105.68, "HSE06": 105.84, "PBEsol": 105.73}, "shifts": [{"from": "the substrate's own line", "eV": {"r²SCAN": 0.14, "HSE06": 0.12, "PBEsol": 0.09}, "initial-state_part_in_r²SCAN_eV": -0.14, "final-state_part_in_r²SCAN_eV": 0.28}], "in_r²SCAN": {"bader_charge_without_and_with_the_hole_e": [0.72, -0.72], "correction_for_the_hole's_images_already_included_eV": 2.47}}], "agreement_of_the_functionals": {"shifts_whose_sign_they_agree_on": 3, "shifts_whose_sign_they_disagree_on": 0, "other_shifts_within_0.1_eV_of_zero_in_one_or_more": 2, "their_mean_span": "0.13 eV, or 23% of the shifts' mean size"}, "clean_face's_top_atoms'_binding_energies_in_r²SCAN_eV": ["F bonded to Si, 0.0 Å deep: 691.65", "Si bonded to F and 3 Si, 1.5 Å deep: 106.64", "Si bonded to 4 Si, 2.7 Å deep: 105.44"], "structure": {"about": "In Å, with z along the outward normal. The atoms with lines are numbered, and the rest of the species and the slab's nearest atoms follow.", "cell_ang": [[10.872, 0.0, 0.0], [0.0, 10.872, 0.0], [0.0, 0.0, 24.0]], "atoms": ["Si1 0.00 0.00 0.00", "N2 1.52 -0.09 0.73", "C3 2.20 -1.34 1.04", "F4 0.09 0.04 -1.63", "Si5 -7.43 -0.39 -2.88", "H -0.64 1.27 0.38", "H -0.78 -1.21 0.33", "C 2.32 1.09 1.04", "H 3.26 1.10 0.49", "H 2.56 1.11 2.11", "H 1.77 2.00 0.79", "H 3.11 -1.46 0.44", "H 2.48 -1.37 2.09", "H 1.54 -2.19 0.83", "H -7.80 -0.02 -1.49", "Si -6.51 1.39 -4.11", "Si -9.22 -1.31 -4.09", "Si -5.73 -2.09 -2.90", "F -10.47 -2.84 -1.37", "F 0.18 3.03 -1.39", "F -2.73 0.23 -1.36", "Si -1.18 1.51 -4.06", "F -5.33 -2.50 -1.39", "Si -3.02 0.62 -2.89", "Si -10.12 -3.14 -2.91", "F -5.13 2.70 -1.40", "Si -7.94 -2.61 -5.57", "Si -5.20 0.11 -5.58", "Si -0.26 3.34 -2.90"]}, "run_times": ["the ground state of a slab in VASP, in PBEsol and then r²SCAN, with its answer to a field (93 atoms): 622 s on 16 vCPUs (AMD EPYC).", "the ground state of a slab in VASP, in PBEsol and then r²SCAN and then HSE06 (93 atoms): 526 s on 16 vCPUs (Intel Xeon).", "a core hole of a slab in VASP, in PBEsol and then r²SCAN, 5 runs (93 atoms): 209 to 368 s each on 16 vCPUs (AMD EPYC, Intel Xeon).", "a core hole of a slab in VASP, in PBEsol and then r²SCAN and then HSE06, 5 runs (93 atoms): 342 to 697 s each on 16 vCPUs (AMD EPYC, Intel Xeon)."]}